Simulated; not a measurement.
{"formula": "TlFe2Se2", "space_group": "Cmcm", "property": "altermagnetism and spin splitting", "method": {"name": "r²SCAN", "program": "dft", "known_error": "Its classing of a given order agreed with a second analysis for all 137 antiferromagnets in our tests, so it is as sure as the calculated order and structure."}, "notes": ["These values belong to the calculated collinear order, which may well not be the real one, and another order would have others.", "The values leave out spin–orbit coupling.", "The remaining notes are on the crystal's structure and ground state.", "The ground state's band edges weren't searched for again with spin–orbit coupling, so its gap with that may be too wide. The ground state's two gaps alone don't show whether spin–orbit coupling has inverted the bands.", "In square sheets of Fe in tetrahedra, r²SCAN gives moments that are too large, and often a gap. Real crystals with such sheets are mostly metals, with smaller moments or, as in FeSe and LiFeAs, no magnetic order.", "r²SCAN can choose the wrong magnetic order, or give one to a crystal that really has none.", "r²SCAN puts the magnetic metals Cr, Fe and Co too low in energy beside many of their compounds, so this crystal's energy above the hull may be too high."], "caution": "The crystal's structure or ground state is in some doubt; see the notes after the results.", "values": {"is_altermagnet": false, "largest_spin_moment_within_a_sphere_μB": 3.04}, "structure": {"cell": {"a": 5.534, "b": 14.499, "c": 5.436}, "sites": [["Tl", "4c", 0, 0.2464, 0.25], ["Fe", "8e", 0.2264, 0, 0], ["Se", "4c", 0, 0.5989, 0.25], ["Se", "4c", 0, 0.8839, 0.25]], "relaxed_in": "r²SCAN", "starting_structure": "a calculated one from the Materials Project"}, "ground_state": {"method": "r²SCAN", "program": "dft", "energy_above_hull_meV_per_atom": 26, "magnetic_order": "antiferromagnetic", "kind_of_order_is_decided_in_this_method": false}, "notes_on_the_results": {"notes": ["In the calculated order, spins are parallel out to 2.72 Å, and opposed in all of the Fe–Fe pairs at 3.03 Å and in none at 3.70 Å. The real crystal's pattern can be another.", "It isn't an altermagnet, since a translation takes one spin's atoms to the other's, which makes the two spins' bands the same at every k-point. None of the orders that were searched is one.", "The remaining notes are on the crystal's structure and ground state.", "The crystal's relaxation began in space group I4/mmm with 5 atoms in the primitive cell, and didn't keep that symmetry.", "The magnetic order is undecided, since the states that were compared may fill their orbitals differently."]}}